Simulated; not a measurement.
{"formula": "YMg2Pd4Sn", "space_group": "R-3m", "property": "optical response and colour of a metal", "method": {"name": "r²SCAN", "program": "dft", "known_error": "In our tests on 21 metals, its reflectance near 633 nm missed the measured one by 4 percentage points in the median, but by 19 to 28 in copper, TiN and AuAl₂, and in an earlier test by 38 in VN."}, "notes": ["The spectrum is that of independent particles, without local fields or spin–orbit coupling. The free electrons' damping isn't calculated, but taken as 0.1 eV. The transitions between bands are smeared by 0.1 eV, and their lifetimes, which would smooth peaks and dips, are left out.", "A reflectance is a flat surface's at normal incidence, and the colour is that of its mirror reflection in daylight. They and ε are means over polarisations. The film is free-standing and has that mean ε, and the sunlight is AM1.5G. The sphere is far smaller than the wavelength, and a value for a range is a mean over photon energy. The dip is the lowest clear local minimum from 390 to 750 nm, and its place is only rough.", "The lowest plasmon is taken as the first energy at which ε₁ rises through zero with an ε₂ under 2, or under 5 if that zero is sharp. The strongest peak of energy loss can lie far higher. Over 8 eV ε₁ often grazes zero, so the plasmon can be many eV wide, and another zero could have counted. Its energy hasn't been tested against measurement."], "values": {"unscreened_plasma_energy_of_free_electrons_eV": 4.64, "least_unscreened_plasma_energy_over_polarisations_eV": 3.74, "polarisation_of_plasmon_and_onset": "across c", "lowest_plasmon_eV": 12.84, "interband_onset_eV": null, "reflectance_percent": {"450 nm": 47, "550 nm": 46, "633 nm": 63, "650 nm": 64}, "permittivity_at_633_nm": {"ε1": -8.7, "ε2": 13}, "dip_in_reflectance": {"wavelength_nm": 530, "reflectance_percent": 44}, "interband_ε2": {"0.5 eV": 79, "0.75 eV": 41, "1 eV": 31, "1.25 eV": 22, "1.5 eV": 24, "2 eV": 12, "3 eV": 11, "5 eV": 6.0}, "plasmonic_quality_−ε1/ε2_at_633_nm": 0.67, "colour_CIELAB": {"L*": 76, "a*": 11, "b*": 3, "C*": 12}, "sunlight_absorbed_by_an_opaque_piece_percent": 38, "daylight_through_a_10_nm_film_percent": 38, "width_of_hyperbolic_range_eV": 0.0, "absorption_of_a_small_sphere_in_water_um2_per_um3": {"400 to 700 nm": 22, "700 to 1350 nm": 5.5}, "mean_interband_ε2_from_800_to_2500_nm": 36}, "structure": {"cell": {"a": 4.672, "c": 22.532}, "sites": [["Y", "3a", 0, 0, 0], ["Mg", "6c", 0, 0, 0.2485], ["Pd", "6c", 0, 0, 0.1277], ["Pd", "6c", 0, 0, 0.3799], ["Sn", "3b", 0, 0, 0.5]], "relaxed_in": "r²SCAN", "starting_structure": "a calculated one from the Alexandria database"}, "ground_state": {"method": "r²SCAN", "program": "dft", "energy_above_hull_meV_per_atom": 88, "magnetic_order": "none"}, "notes_on_the_results": {"notes": ["The free electrons' plasma energy is 4.64 eV (5.0 across c and 3.7 along c). The plasmon is given for light polarised across c, where the crystal conducts best. That polarisation's ε₁ first rises through zero at 2.26 eV, but with an ε₂ of 7.2 that is too damped to count as a plasmon. The lowest zero that is sharp, or has little loss, is the plasmon at 12.84 eV.", "Up to 8 eV, the mean ε₂ of the transitions between bands has a local peak of 79 at 0.4 eV. For light polarised across c, the ε₂ of the transitions between bands is already over 1 at 0.3 eV, the lowest energy that is looked at, so no onset is given. A clear window, in which it stays under 1 just above the plasmon, is looked for only where the plasmon lies under 5 eV.", "At 633 nm, depending on the polarisation, it reflects 61% across c and 67% along c, a contrast of 6 points.", "Between 0.5 and 5 eV, a small sphere of it in water absorbs with its most prominent peak at 2.16 eV, where its cross-section for each volume is 26 μm² per μm³ and ε is −2.4 + 7.0i for the polarisation that absorbs most. By 5 eV that cross-section has risen further, to 75. The sphere's plasmon needs ε₁ near −3.5 and a small ε₂.", "From 2.27 eV to 3.04 eV, ε₁ is negative for one polarisation and positive for another, and that is the widest of several such stretches. But to count as hyperbolic it has to be larger in size than ε₂ in both, and no such range is 0.05 eV wide. Within that stretch it comes nearest at 2.56 eV, where ε is 2.4 + 10i across c and −6.8 + 13i along c."]}, "run_times": {"this_property": ["r²SCAN single point with independent-particle optics (8 atoms, 500 k-points, 128 bands, k·p interpolation between the k-points): 95 s on 4 vCPUs (AMD EPYC)."]}}